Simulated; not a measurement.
{"series": "recombinative desorption, as the face changes (reaction: I* + H* → HI(g); crystal: Si; cover of the other sites: H)", "what_changes": "the face", "about": "These values are gathered from the members' own records, and the series may have further members that aren't given here. A pair of members is compared in the methods that have both. The methods disagree on it if two put it in opposite orders, each by more than any stated margin, and it's otherwise too close to tell if one is within that margin. Signs are counted likewise. A percentage is null where the mean size is within the margin. Agreement between methods doesn't show that they're right.", "quantities": [{"quantity": "the largest rise on the whole way from the reactants to the products, any desorption included, in eV", "methods_and_checks": ["Plane-wave PAW DFT on slabs in the DFT code, with no zero-point terms. A learned potential proposed the structures, r²SCAN+rVV10 converged them, and any other method is a single point on those. This sort of step missed our check against measurements. Against 6 measured barriers to the desorption of H₂ from Si, Ge and diamond, and of HCl and HBr from Ge, with zero-point terms added and the lowest of our mechanisms for each, r²SCAN+rVV10 was off by 0.33 eV on average (15% of their mean size), and too high in 4. On the same structures the error was 0.34 eV (15%) in HSE06-D3(BJ), 0.43 eV (19%) in rev-vdW-DF2, 0.49 eV (21%) in RPBE. Of 8 differences over 0.3 eV between those cases, r²SCAN+rVV10 had the right sign in 8, and was off by 0.63 eV (39%) on average. Most of the references rest on desorption peaks with an assumed prefactor, and are uncertain by about 15%. The largest misses, on diamond, are each for one mechanism. RPBE has no dispersion term, so can put a state that dispersion binds, as it does a large adsorbed molecule, far too high. The methods' agreement is therefore also counted without it."], "members": [{"member": "(110), at two bonded surface atoms (Si–I and Si–H)", "note": "Its own record lists a doubt.", "r²SCAN+rVV10": 3.16, "HSE06-D3(BJ)": 3.29, "rev-vdW-DF2": 3.1, "RPBE": 2.6}, {"member": "(111), at two neighbouring top atoms (Si–I and Si–H)", "note": "No saddle was found.", "r²SCAN+rVV10": 3.32, "HSE06-D3(BJ)": 3.43, "rev-vdW-DF2": 3.29, "RPBE": 2.79}], "agreement": {"margin": 0.03, "all methods but RPBE": {"on_each_member's_sign": {"agree": 2, "disagree": 0}, "on_each_pair's_order": {"agree": 1, "disagree": 0}}, "all methods": {"on_each_member's_sign": {"agree": 2, "disagree": 0}, "on_each_pair's_order": {"agree": 1, "disagree": 0}}, "HSE06-D3(BJ) against r²SCAN+rVV10": {"on_each_member's_sign": {"agree": 2, "disagree": 0}, "on_each_pair's_order": {"agree": 1, "disagree": 0}, "mean_difference": 0.12, "mean_absolute_difference_as_percent_of_the_mean_size": 3.7, "mean_absolute_difference_in_changes_between_members_as_percent_of_their_mean_size": 12.5}, "rev-vdW-DF2 against r²SCAN+rVV10": {"on_each_member's_sign": {"agree": 2, "disagree": 0}, "on_each_pair's_order": {"agree": 1, "disagree": 0}, "mean_difference": -0.045, "mean_absolute_difference_as_percent_of_the_mean_size": 1.4, "mean_absolute_difference_in_changes_between_members_as_percent_of_their_mean_size": 18.8}, "RPBE against r²SCAN+rVV10": {"on_each_member's_sign": {"agree": 2, "disagree": 0}, "on_each_pair's_order": {"agree": 1, "disagree": 0}, "mean_difference": -0.545, "mean_absolute_difference_as_percent_of_the_mean_size": 16.8, "mean_absolute_difference_in_changes_between_members_as_percent_of_their_mean_size": 18.8}}}, {"quantity": "the reaction energy, in eV", "methods_and_checks": ["Plane-wave PAW DFT on slabs in the DFT code, with no zero-point terms. A learned potential proposed the structures, r²SCAN+rVV10 converged them, and any other method is a single point on those. This sort of step missed our check against measurements. Against 6 measured barriers to the desorption of H₂ from Si, Ge and diamond, and of HCl and HBr from Ge, with zero-point terms added and the lowest of our mechanisms for each, r²SCAN+rVV10 was off by 0.33 eV on average (15% of their mean size), and too high in 4. On the same structures the error was 0.34 eV (15%) in HSE06-D3(BJ), 0.43 eV (19%) in rev-vdW-DF2, 0.49 eV (21%) in RPBE. Of 8 differences over 0.3 eV between those cases, r²SCAN+rVV10 had the right sign in 8, and was off by 0.63 eV (39%) on average. Most of the references rest on desorption peaks with an assumed prefactor, and are uncertain by about 15%. The largest misses, on diamond, are each for one mechanism. RPBE has no dispersion term, so can put a state that dispersion binds, as it does a large adsorbed molecule, far too high. The methods' agreement is therefore also counted without it."], "members": [{"member": "(110), at two bonded surface atoms (Si–I and Si–H)", "note": "Its own record lists a doubt.", "r²SCAN+rVV10": 3.16, "HSE06-D3(BJ)": 3.29, "rev-vdW-DF2": 3.1, "RPBE": 2.57}, {"member": "(111), at two neighbouring top atoms (Si–I and Si–H)", "r²SCAN+rVV10": 3.32, "HSE06-D3(BJ)": 3.43, "rev-vdW-DF2": 3.29, "RPBE": 2.79}], "agreement": {"margin": 0.03, "all methods but RPBE": {"on_each_member's_sign": {"agree": 2, "disagree": 0}, "on_each_pair's_order": {"agree": 1, "disagree": 0}}, "all methods": {"on_each_member's_sign": {"agree": 2, "disagree": 0}, "on_each_pair's_order": {"agree": 1, "disagree": 0}}, "HSE06-D3(BJ) against r²SCAN+rVV10": {"on_each_member's_sign": {"agree": 2, "disagree": 0}, "on_each_pair's_order": {"agree": 1, "disagree": 0}, "mean_difference": 0.12, "mean_absolute_difference_as_percent_of_the_mean_size": 3.7, "mean_absolute_difference_in_changes_between_members_as_percent_of_their_mean_size": 12.5}, "rev-vdW-DF2 against r²SCAN+rVV10": {"on_each_member's_sign": {"agree": 2, "disagree": 0}, "on_each_pair's_order": {"agree": 1, "disagree": 0}, "mean_difference": -0.045, "mean_absolute_difference_as_percent_of_the_mean_size": 1.4, "mean_absolute_difference_in_changes_between_members_as_percent_of_their_mean_size": 18.8}, "RPBE against r²SCAN+rVV10": {"on_each_member's_sign": {"agree": 2, "disagree": 0}, "on_each_pair's_order": {"agree": 1, "disagree": 0}, "mean_difference": -0.56, "mean_absolute_difference_as_percent_of_the_mean_size": 17.3, "mean_absolute_difference_in_changes_between_members_as_percent_of_their_mean_size": 37.5}}}]}